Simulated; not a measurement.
{"formula": "Ba2CaTeO6", "space_group": "Fm-3m", "property": "point defect", "of": {"defect": "Eu on Ca's site"}, "method": {"name": "HSE06 supercell at one k-point, with the atoms held where r²SCAN left them after a search in PBEsol, and corrected for its size", "program": "VASP 6.6.1, with our DFT code for the band gap and the permittivities, and pydefect 0.10.1 for the correction", "known_error": "Levels of a 4f shell weren't checked against measurement, but in r²SCAN Eu's lay 1.1 and 2.9 eV nearer the valence band, in two crystals, than an empirical model of spectra puts them."}, "notes": ["Each charge's spin was set by Hund's rule.", "The remaining notes are on the crystal's structure and ground state.", "The gap in r²SCAN is typically 20 to 30% too narrow, by our tests."], "caution": "Some of these results are doubtful; see the notes after them.", "structure": {"cell": {"a": 8.409}, "sites": [["Ba", "8c", 0.25, 0.25, 0.25], ["Ca", "4a", 0, 0, 0], ["Te", "4b", 0.5, 0.5, 0.5], ["O", "24e", 0.2705, 0, 0]], "relaxed_in": "r²SCAN", "starting_structure": "a calculated one from the Materials Project"}, "values": {"stable_charges": null, "transition_levels": null}, "ground_state": {"method": "r²SCAN", "program": "our DFT code", "energy_above_hull_meV_per_atom": 0, "magnetic_order": "none"}, "notes_on_the_results": {"notes": ["Charges from +3 to −3 were calculated, in a supercell of 60 atoms whose images lie 10.3 Å apart. There, at one mean-value k-point, away from Γ, VASP relaxed 23 defect structures with PBEsol, and then, with r²SCAN, the best at each charge that the defect held. A relaxation stops, often at its first step in the second functional, once it is predicted to gain under 4 meV more in the first or 8 meV in the second, and that gain is counted. One that runs out of steps may have up to 50 meV left. The size correction (after Kumagai and Oba) uses a static permittivity of 17.1.", "VASP then ran HSE06 on five of the defect's structures and on the perfect cell, with the atoms held. Those are the states that were stable in r²SCAN or might become so, with any other spin that lay lowest in PBEsol but that neither of the two could hold, and the hybrid hasn't tested any other charge. The valence-band top is the perfect cell's highest level, moved by r²SCAN's step from its k-point to the true top, and the gap of 5.2 eV is HSE06's by our DFT code. These values leave out spin–orbit coupling, which hardly changes the ground state's gap.", "Its levels in HSE06 aren't settled, since not every run finished soundly.", "Counting from the valence-band top, the study from r²SCAN's energies, in the same gap, has (+1/0) at 3.34 eV; (0/−2) at 4.71 eV; (−2/−3) at 5.07 eV. Not all of that study's levels are settled.", "These further numbers aren't settled. By HSE06's own states, at +1, −1 and −2, (+1/−2) lies 0.90 eV below the conduction-band bottom."]}, "run_times": {"this_property": ["Our DFT code, HSE06 single point with band energies (10 atoms, 4×4×4 k-mesh, bands at 1 k-point): 30 s on 16 vCPUs (AMD EPYC).", "Our DFT code, r²SCAN single point with band energies (10 atoms, 5×5×5 k-mesh, bands at 4 k-points): 4 s on 4 vCPUs (AMD EPYC).", "Our DFT code, r²SCAN DFPT Γ-point phonons, permittivity and Born charges with their ground state (10 atoms, 4×4×4 k-mesh, further k-points of its own for the field's response): 63 s on 4 vCPUs (Intel Xeon Platinum 8488C).", "pydefect, finite-size charge corrections, 29 runs: 2 s each on 4 vCPUs, summing to 58 s.", "Its runs, timed or not, include those on the perfect crystal, and the semilocal search for the defect's structures."]}}